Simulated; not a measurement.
{"formula": "K2CeNpTe4", "space_group": "P2/m", "property": "effective masses", "method": {"name": "r²SCAN+rVV10 without spin–orbit coupling or phonons, as the bare bands' conductivity masses, averaged over each edge's carriers at 300 K", "program": "The DFT code and BoltzTraP2 26.3.1"}, "notes": ["A carrier's mass is the harmonic mean over directions.", "The distance to the next band is the least at one k-point, among the states within 0.1 eV of the edge.", "The moments are held in their order, which a real crystal may have lost at 300 K. Another order, even of nearly the same energy, can halve or double a heavy mass.", "Values are capped at 50 mₑ. A heavier mass is only rough, and the interpolation's noise can make it far too light.", "In reality an actinide's 5f bands are much changed by spin–orbit coupling and by correlation, which are left out, so the figures for any edge that is made of them are only a rough guide.", "The remaining notes are on the crystal's structure and ground state.", "r²SCAN leaves the 4f electron of trivalent Ce at the Fermi level, which can make an insulator a metal. A partly filled 4f shell has several states in r²SCAN, and a calculation can end in one that is up to 0.1 eV per atom above the lowest.", "A partly filled 5f shell has several states in r²SCAN, and a calculation can end in one that is up to 0.1 eV per atom above the lowest, with another gap and another ranking of the magnetic orders.", "The ground state's moments on neptunium are the spins alone, without the orbital moments that spin–orbit coupling brings. The real moments on neptunium, and their order, may be quite different, or they may vanish.", "The ground state's two gaps alone don't show whether spin–orbit coupling has inverted the bands.", "With spin–orbit coupling a gap in r²SCAN+rVV10 is usually too narrow, unless the bands are inverted, so it needn't be nearer the real one than the gap without.", "r²SCAN+rVV10 can choose the wrong magnetic order, or give one to a crystal that really has none."], "caution": "Some of these results are doubtful; see the notes after them.", "structure": {"cell": {"a": 7.99, "b": 4.622, "c": 8.508, "beta": 108.32}, "sites": [["K", "1a", 0, 0, 0], ["K", "1e", 0.5, 0.5, 0], ["Ce", "1f", 0, 0.5, 0.5], ["Np", "1g", 0.5, 0, 0.5], ["Te", "2m", 0.2418, 0, 0.7184], ["Te", "2n", 0.2639, 0.5, 0.2832]], "relaxed_in": "r²SCAN+rVV10", "starting_structure": "a calculated one from the Alexandria database"}, "values": {"electron_mass_mₑ": 24, "electron_masses_by_direction_mₑ": {"along b": 12, "along a": 28, "normal to the ab plane": "over 50"}, "electron_density_of_states_mass_mₑ": 14, "effective_density_of_conduction_states_at_300_K_per_cm3": 1.3e+21, "distance_to_the_next_conduction_band_of_its_spin_eV": 0.0, "hole_mass_mₑ": "over 50", "hole_masses_by_direction_mₑ": {"along b": "over 50", "along [10−1]": "over 50", "at 4° from [101]": "over 50"}, "hole_density_of_states_mass_mₑ": 25, "effective_density_of_valence_states_at_300_K_per_cm3": 3e+21, "distance_to_the_next_valence_band_of_its_spin_eV": 0.25}, "ground_state": {"method": "r²SCAN+rVV10", "program": "dft", "energy_above_hull_meV_per_atom": 0, "magnetic_order": "antiferromagnetic"}, "notes_on_the_results": {"notes": ["Spin–orbit coupling, which is left out, takes much of r²SCAN+rVV10's gap, so the real masses may be far from these, and even several times lighter.", "Electrons: 11.9 mₑ along b, 28.2 along a and 130 normal to the ab plane, with a harmonic mean of 23.6. Their density-of-states mass, with all bands and valleys, is 14.0 mₑ. At the edge's own wavevector, the next band of its spin lies 0.04 eV higher. Among the states within 0.1 eV of the edge, that vertical distance falls to zero.", "Holes: 4200 mₑ along b, 4600 along [10−1] and 8600 at 4° from [101], with a harmonic mean of 5300. Their density-of-states mass, with all bands and valleys, is 24.5 mₑ. At the edge's own wavevector, the next band of its spin lies 0.43 eV lower. Among the states within 0.1 eV of the edge, that vertical distance falls to about 0.25 eV.", "The gap of these bands, 1.04 eV, is well under HSE06's, 1.94, so their edges may be other states than the real ones, or have other shapes.", "The conduction band may be cerium's 4f, which r²SCAN misplaces.", "The magnetic cell is twice as large as the crystal's primitive cell. That folds the bands, so the next band can be the same one, brought from another wavevector.", "The remaining notes are on the crystal's structure and ground state.", "Beside the open 4f shell of trivalent Ce, the gap in r²SCAN+rVV10 usually opens at the 4f levels, and one of this size was typically a third of HSE06's in our tests."], "on_the_method": {"known_error": "We have no test on magnets or on bands as narrow as its electrons' and holes', whose masses depend strongly on the functional, and whose real carriers often hop as small polarons."}}, "run_times": {"this_property": ["r²SCAN+rVV10 single point with band energies, 8 runs (16 atoms, 72 k-points, spin-polarised): from 11 min (bands at 32 k-points) to 28 min (bands at 264 k-points) on 16 vCPUs, summing to 2.4 h.", "BoltzTraP2, band interpolation and Boltzmann transport (16 atoms, 18 bands, 466 irreducible k-points): 15 s on 4 vCPUs (Intel Xeon).", "Together these used 38 vCPU-hours."]}}